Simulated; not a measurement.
{"formula": "Na2SrHfS4", "space_group": "P2/m", "property": "spin–orbit splittings at the band edges", "method": {"name": "r²SCAN with spin–orbit coupling", "program": "dft", "known_error": "In our tests on 11 semiconductors with no atom heavier than tellurium, r²SCAN's split-off energies were typically 5% under the measured ones (in Carrier and Wei, arXiv:cond-mat/0403409), while its gaps are usually too narrow, and its spin splittings have had only one test against measurement (Sakano et al., arXiv:1205.3005)."}, "notes": ["The bands, and so the gap, were made self-consistent with spin–orbit coupling, with no atom moved.", "The crystal has an inversion, which with time reversal keeps every level twofold, so no band's spins are split.", "The remaining notes are on the crystal's structure and ground state.", "The gap in r²SCAN is typically 20 to 30% too narrow, by our tests."], "structure": {"cell": {"a": 6.97, "b": 3.917, "c": 7.045, "beta": 108.99}, "sites": [["Na", "1a", 0, 0, 0], ["Na", "1f", 0, 0.5, 0.5], ["Sr", "1e", 0.5, 0.5, 0], ["Hf", "1g", 0.5, 0, 0.5], ["S", "2m", 0.2716, 0, 0.7155], ["S", "2n", 0.2792, 0.5, 0.2864]], "relaxed_in": "r²SCAN", "starting_structure": "a calculated one from the Alexandria database"}, "values": {"r²SCAN_gap_without_the_coupling_eV": 1.66, "r²SCAN_gap_with_the_coupling_eV": 1.65, "valence_top_at": "Γ", "conduction_bottom_at": "Γ", "valence_spin_splitting_meV": 0, "valence_spin_splitting_coefficient_α_eV_Å": 0, "conduction_spin_splitting_meV": 0, "conduction_spin_splitting_coefficient_α_eV_Å": 0}, "ground_state": {"method": "r²SCAN", "program": "dft", "energy_above_hull_meV_per_atom": 76, "magnetic_order": "none"}, "notes_on_the_results": {"notes": ["Without the coupling, neither edge is a threefold level that lies clear of the other bands, so no split-off energy is given."]}, "run_times": {"this_property": ["r²SCAN+SOC single point with band energies (8 atoms, 54 k-points, with a search for the band edges over many further k-points): 9 s on 16 vCPUs (Intel Xeon)."]}}